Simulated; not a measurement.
{"formula": "Cs2TlRuF6", "space_group": "Fm-3m", "property": "relaxed structure and formation energy", "method": {"name": "r²SCAN", "program": "our DFT code", "known_error": "On oxides and halides in our tests, it missed measured formation enthalpies by 0.07 eV per atom and volumes by 1% on average. Its competing phases and elements may have used any of our builds. Put on one zero, their energies agreed within 0.13 meV per atom in nine of ten, but about one magnetic run in fifty ended in another state."}, "notes": ["A learned potential took the relaxation's first steps, and DFT finished it. No distortion of lower symmetry was looked for, except any that an order of spins or orbitals brings, so the crystal may be unstable against one.", "The values with spin–orbit coupling rest on a further run, with no atom moved and the spins started along c. All the others leave it out. In our tests on six compounds, our DFT code and VASP differed by 0.01 eV per atom on average in the coupling's effect on the formation energy.", "The hull is built from a list of measured and predicted phases of these elements, in the same method. Most of those were relaxed by a learned potential and then loosely by DFT, which in a few left the potential's cell as it was.", "In our tests the cohesive energies of 22 transition metals missed by 0.4 eV per atom on average, and a compound carries its elements' errors in proportion.", "Without spin–orbit coupling, which lowers free atoms of Tl, Pb, Bi and Po, the cohesive energy is too high.", "The formation energy is relative to bcc Cs, hcp Tl, hcp Ru and F₂ molecules.", "Our list of phases has no other structure of this formula, so none was compared.", "The relaxed crystal is itself among the listed phases, one from the Materials Project.", "The magnetic orders were compared without spin–orbit coupling, which is strong on Ru, and can change which is lowest.", "r²SCAN can choose the wrong magnetic order, or give one to a crystal that really has none."], "caution": "Some of these results are doubtful; see the notes after them.", "values": {"formation_energy_eV_per_atom": -2.411, "energy_above_hull_meV_per_atom": 17, "cohesive_energy_eV_per_atom": 3.91, "band_gap_eV": 0.84, "gap_is_direct": true, "least_direct_gap_eV": 0.84, "density_g_per_cm3": 5.69, "volume_Å3_per_atom": 19.98, "magnetic_order": "ferromagnetic", "kind_of_order_is_decided_in_this_method": false, "net_moment_μB_per_formula_unit": 1.0, "formation_energy_with_spin_orbit_eV_per_atom": -2.394, "band_gap_with_spin_orbit_eV": 0.83, "dimensions_of_bonding": 3, "is_polar": false, "nearest_neighbours_Å": {"Ru–F": 2.01, "Tl–F": 2.63, "Cs–F": 3.3}, "neighbours": {"Cs": "12 F at 3.30 Å [CsF₁₂ cuboctahedron]", "Tl": "6 F at 2.63 Å [TlF₆ octahedron]", "Ru": "6 F at 2.01 Å [RuF₆ octahedron]", "F": "1 Ru at 2.01 Å, 1 Tl at 2.63 Å (Ru–F–Tl 180°) and 4 Cs at 3.30 Å"}, "lowest_mixture_of_other_formulas": [{"formula": "Cs2RuF6", "space_group": "P-3m1", "share_of_atoms": 0.675, "formation_energy_eV_per_atom": -2.616, "structure_is_by_analogy": true}, {"formula": "TlF", "space_group": "Pbcm", "share_of_atoms": 0.167, "formation_energy_eV_per_atom": -1.882, "structure_is_from": "the Materials Project"}, {"formula": "Cs3TlF4", "space_group": "R3m", "share_of_atoms": 0.133, "formation_energy_eV_per_atom": -2.619, "structure_is_by_analogy": true}, {"formula": "Ru", "share_of_atoms": 0.025}], "energy_above_that_mixture_meV_per_atom": 17}, "structure": {"cell": {"a": 9.281}, "sites": [["Cs", "8c", 0.25, 0.25, 0.25], ["Tl", "4a", 0, 0, 0], ["Ru", "4b", 0.5, 0.5, 0.5], ["F", "24e", 0.2837, 0, 0]], "relaxed_in": "r²SCAN", "before_relaxation": {"source": "a calculated one from the Materials Project", "space_group": "Fm-3m", "cell": {"a": 9.452}, "sites": [["Cs", "8c", 0.25, 0.25, 0.25], ["Tl", "4a", 0, 0, 0], ["Ru", "4b", 0.5, 0.5, 0.5], ["F", "24e", 0.2845, 0, 0]]}}, "notes_on_the_results": {"notes": ["Another state ties with parallel spins, which are shown by convention.", "The lowest orders that were compared lie within 1 meV per magnetic atom of each other, so in this method the crystal would order only below about 10 K, if at all, unless other pairs of spins couple more strongly.", "Through its 6 F, Tl shares corners with 6 Ru. Through its 6 F, Ru shares corners with 6 Tl. That count leaves out Cs.", "The magnetic order is undecided, since the lowest states are too close to rank with confidence.", "A distortion to a lower symmetry strains the crystal by up to 0.7% and shifts atoms by up to 0.03 Å, which is averaged out in the structure that is given. Before that averaging, Ru has 6 F (4 at 1.99 and 2 at 2.05 Å).", "The band gap is direct, at X. Both edges of the gap belong to the minority spin.", "Without a U, the gap in r²SCAN of a compound with moments on an open d shell can be several times too narrow."]}, "run_times": {"relaxation_and_ground_state": ["Our DFT code, r²SCAN single point, 7 runs (10 atoms, spin-polarised): from 7 s (128 k-points, light settings) to 62 s (432 k-points) on 4 vCPUs, summing to 2.6 min.", "Our DFT code, r²SCAN relaxation (10 atoms, 6×6×6 k-mesh, spin-polarised, 5 steps): 61 s on 4 vCPUs (Intel Xeon 6975P-C).", "Our DFT code, r²SCAN single point, 12 runs: from 3 s (10 atoms, 5×5×5 k-mesh, light settings) to 46 s (20 atoms, 96 k-points, spin-polarised) on 4 vCPUs, summing to 3.7 min.", "Our DFT code, r²SCAN single point (40 atoms, 64 k-points, spin-polarised, light settings): 4 s on one H100 GPU.", "Our DFT code, r²SCAN single point, 2 runs (20 atoms, 64 k-points, spin-polarised, light settings): 6 to 11 s each on 16 vCPUs.", "Our DFT code, r²SCAN relaxation, 3 runs (spin-polarised): from 22 s (10 atoms, 5×5×5 k-mesh, 7 steps) to 35 s (20 atoms, 64 k-points, 5 steps) on 4 vCPUs, summing to 81 s.", "Our DFT code, r²SCAN single point with band energies, 2 runs (10 atoms, spin-polarised): 12 s (75 k-points, bands at 12 k-points) and 27 s (200 k-points, bands at 61 k-points) on 4 vCPUs (Intel Xeon 6975P-C).", "Our DFT code, r²SCAN single point with band energies (10 atoms, 200 k-points, bands at 7 k-points, spin-polarised): 6 s on 16 vCPUs (Intel Xeon).", "Our DFT code, r²SCAN+SOC single point with band energies (10 atoms, 75 k-points, bands at 12 k-points): 11 s on 16 vCPUs (AMD EPYC).", "Together these used 47 vCPU-minutes and 4 s of an H100."]}}